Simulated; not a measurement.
{"formula": "Y3Ag2Ge4", "space_group": "C2/m", "property": "relaxed structure and formation energy", "method": {"name": "r²SCAN", "program": "dft", "known_error": "On alloys and other crystals with few anions or none in our tests, it missed measured formation enthalpies by 0.05 eV per atom and volumes by 1.5% on average. Its competing phases and elements may have used any of our builds. Put on one zero, their energies agreed within 0.13 meV per atom in nine of ten, but about one magnetic run in fifty ended in another state."}, "notes": ["DFT took every step of the relaxation. No distortion of lower symmetry was looked for, except any that an order of spins or orbitals brings, so the crystal may be unstable against one.", "The hull is built from a list of measured and predicted phases of these elements, in the same method. Most of those were relaxed by a learned potential and then loosely by DFT, which in a few left the potential's cell as it was.", "In our tests the cohesive energies of 22 transition metals missed by 0.4 eV per atom on average, and a compound carries its elements' errors in proportion.", "The states at the Fermi level are averaged over about 0.1 eV.", "A label such as Y1 counts that element's sites, in the structure's order.", "The formation energy is relative to hcp Y (ferromagnetic in r²SCAN, unlike the real metal; the moments lower that metal by about 40 meV per Y atom), fcc Ag and diamond Ge.", "Our list of phases has no other structure of this formula, so none was compared."], "caution": "Some of these results are doubtful; see the notes after them.", "structure": {"cell": {"a": 10.808, "b": 4.389, "c": 8.343, "beta": 105.19}, "sites": [["Y", "2a", 0, 0, 0], ["Y", "4i", 0.3399, 0, 0.3263], ["Ag", "4i", 0.3801, 0, 0.7137], ["Ge", "4i", 0.0611, 0, 0.393], ["Ge", "4i", 0.2884, 0, 0.9586]], "relaxed_in": "r²SCAN", "before_relaxation": {"source": "a guess, made by putting other elements into a structure that a learned potential had relaxed, and scaling its cell", "space_group": "C2/m", "cell": {"a": 11.161, "b": 4.197, "c": 8.371, "beta": 99.8}, "sites": [["Y", "2a", 0, 0, 0], ["Y", "4i", 0.3388, 0, 0.3336], ["Ag", "4i", 0.3902, 0, 0.7175], ["Ge", "4i", 0.0625, 0, 0.3865], ["Ge", "4i", 0.2865, 0, 0.9398]]}}, "values": {"formation_energy_eV_per_atom": -0.649, "energy_above_hull_meV_per_atom": 61, "cohesive_energy_eV_per_atom": 4.38, "band_gap_eV": 0.0, "states_at_fermi_level_per_eV_per_atom": 0.31, "unenhanced_sommerfeld_coefficient_mJ_per_K2_per_mol_of_atoms": 0.74, "density_g_per_cm3": 6.72, "volume_Å3_per_atom": 21.22, "magnetic_order": "none", "dimensions_of_bonding": 3, "is_polar": false, "nearest_neighbours_Å": {"Ge–Ge": 2.48, "Ag–Ge": 2.49, "Y–Ge": 2.97}, "neighbours": {"Y1": "8 Ge (4 at 3.12, 2 at 3.17 and 2 at 3.22 Å) and 4 Ag at 3.25 Å", "Y2": "8 Ge at 2.97 to 3.27 Å and 4 Ag (1 at 3.13, 1 at 3.15 and 2 at 3.19 Å)", "Ag": "3 Ge (1 at 2.49 and 2 at 2.51 Å) and 6 Y at 3.13 to 3.25 Å", "Ge1": "1 Ge at 2.48 Å, 2 Ag at 2.51 Å and 6 Y at 3.17 to 3.20 Å", "Ge2": "1 Ag at 2.49 Å, 2 Ge at 2.51 Å and 6 Y at 2.97 to 3.27 Å"}, "shortest_distances_of_other_pairs_Å": {"Y–Y": 3.89}, "lowest_mixture_of_other_formulas": [{"formula": "YAgGe", "space_group": "P-62m", "share_of_atoms": 0.667, "formation_energy_eV_per_atom": -0.72, "structure_is_from": "the Materials Project"}, {"formula": "Y3Ge5", "space_group": "Fdd2", "share_of_atoms": 0.296, "formation_energy_eV_per_atom": -0.774, "structure_is_from": "the Materials Project"}, {"formula": "Ge", "share_of_atoms": 0.037}], "energy_above_that_mixture_meV_per_atom": 61, "lower_form_from_a_second_start": {"space_group": "C2/m", "cell": {"a": 11.055, "b": 4.301, "c": 8.371, "beta": 108.58}, "sites": [["Y", "2a", 0, 0, 0], ["Y", "4i", 0.3707, 0, 0.3051], ["Ag", "4i", 0.3164, 0, 0.6436], ["Ge", "4i", 0.0659, 0, 0.3959], ["Ge", "4i", 0.2911, 0, 0.9419]]}}, "notes_on_the_results": {"notes": ["Started from a learned potential's guess instead, DFT relaxes the crystal into another form, with space group C2/m and 20.96 Å³ per atom, which is 3 meV per atom lower.", "Neighbours in that form: Y1 has 8 Ge (4 at 3.08, 2 at 3.16 and 2 at 3.40 Å). Y2 has 7 Ge at 2.88 to 3.20 Å, 4 Ag (1 at 3.08, 2 at 3.11 and 1 at 3.35 Å) and 1 Y at 3.59 Å [1 more Ge at 3.68 Å]. Ag has 4 Ge (2 at 2.59, 1 at 2.60 and 1 at 2.88 Å), 4 Y (1 at 3.08, 2 at 3.11 and 1 at 3.35 Å) and 2 Ag at 3.21 Å. Ge1 has 3 Ag (2 at 2.59 and 1 at 2.88 Å), 1 Ge at 2.60 Å and 5 Y (2 at 2.97, 1 at 3.16 and 2 at 3.20 Å) [1 more Y at 3.68 Å]. Ge2 has 1 Ag at 2.60 Å, 2 Ge at 2.64 Å and 6 Y at 2.88 to 3.40 Å.", "The other values and the later notes are of the crystal, and not of that form.", "No lower state came from starting with parallel spins."]}, "run_times": {"relaxation_and_ground_state": ["The learned potential PET-MAD, first guess at the structure, which DFT may not use (9 atoms): 20 s on 4 vCPUs (AMD EPYC).", "r²SCAN single point, 4 runs (9 atoms): from 13 s (60 k-points, spin-polarised) to 19 s (192 k-points, light settings) on 4 vCPUs (Intel Xeon), summing to 67 s.", "r²SCAN single point, 6 runs (9 atoms): from 11 s to 28 s (both of those: 192 k-points, spin-polarised, light settings) on 16 vCPUs (Intel Xeon), summing to 1.8 min.", "r²SCAN relaxation, 4 runs (9 atoms): from 7 s (100 k-points, 3 steps) to 19 s (240 k-points, 6 steps) on 16 vCPUs (Intel Xeon), summing to 56 s.", "r²SCAN single point with band energies (9 atoms, 240 k-points, bands at 353 k-points): 40 s on 16 vCPUs (Intel Xeon).", "Together these used 60 vCPU-minutes."]}}